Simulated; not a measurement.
{"formula": "Sr(IO3)2", "space_group": "P-1", "property": "refractive index and optical absorption", "method": {"name": "r²SCAN by independent particles, moved to HSE06's gap, without excitons, local fields, phonons or spin–orbit coupling", "program": "dft", "known_error": "In our tests on 54 crystals with direct gaps over 1.2 eV, it missed the refractive index measured below the gap by 3% on average, while Abbe numbers were about a quarter too high, and absorption near the edge was often only half the measured."}, "notes": ["Local fields, which are strong in a molecule or a molecular ion, would lower the index most along its bonds, and can halve the birefringence. If p, d or f levels of I form a band edge, spin–orbit coupling mixes them, which can brighten a weak or forbidden transition, though not one that parity forbids.", "Coordinates of k are in the reciprocal axes of the conventional cell.", "The remaining notes are on the crystal's structure and ground state.", "The gap in r²SCAN is typically 20 to 30% too narrow, by our tests."], "caution": "Some of these results are doubtful; see the notes after them.", "values": {"refractive_index_at_long_wavelengths": 1.92, "electronic_permittivity": 3.69, "refractive_index_at_589_nm": 1.96, "refractive_index_at_589_nm_by_polarisation": {"perpendicular to the ac plane": 1.9, "at 6° from a": 1.98, "nearly perpendicular to the ab plane": 2.01}, "birefringence_at_long_wavelengths": 0.101, "birefringence_at_589_nm": 0.108, "abbe_number": 30, "onset_of_direct_absorption_at_1_per_μm_eV": 5.14, "onset_above_band_gap_eV": 0.14, "onset_of_direct_absorption_at_10_per_μm_eV": 5.31, "direct_absorption_at_589_nm_per_μm": 0, "efficiency_of_an_ideal_solar_cell_0.5_μm_thick_by_direct_absorption_percent": 0.0}, "structure": {"cell": {"a": 7.048, "b": 7.079, "c": 13.125, "alpha": 83.95, "beta": 84.55, "gamma": 63.27}, "sites": [["Sr", "2i", 0.0132, 0.1344, 0.1351], ["Sr", "2i", 0.0489, 0.6861, 0.3731], ["I", "2i", 0.3138, 0.4868, 0.1151], ["I", "2i", 0.3129, 0.1694, 0.8644], ["I", "2i", 0.3328, 0.6104, 0.6169], ["I", "2i", 0.3372, 0.045, 0.3778], ["O", "2i", 0.0646, 0.4684, 0.1425], ["O", "2i", 0.0947, 0.0554, 0.3326], ["O", "2i", 0.1495, 0.5331, 0.5665], ["O", "2i", 0.1786, 0.0511, 0.9539], ["O", "2i", 0.236, 0.1099, 0.7485], ["O", "2i", 0.2364, 0.7293, 0.1772], ["O", "2i", 0.2615, 0.06, 0.5136], ["O", "2i", 0.2812, 0.5708, 0.9798], ["O", "2i", 0.2945, 0.5699, 0.7537], ["O", "2i", 0.3129, 0.3099, 0.3419], ["O", "2i", 0.4196, 0.0469, 0.1367], ["O", "2i", 0.4238, 0.6332, 0.4058]], "relaxed_in": "r²SCAN", "starting_structure": "a measured one from the Crystallography Open Database"}, "ground_state": {"method": "r²SCAN", "program": "dft", "energy_above_hull_meV_per_atom": 0, "magnetic_order": "none"}, "notes_on_the_results": {"notes": ["Every transition is moved up by 0.96 eV, which makes the least direct gap 5.11 eV, as in HSE06. The band gap in HSE06 is 5.00 eV, and without phonons nothing is absorbed between the two.", "The transition across r²SCAN's least direct gap, at a point near k = (0.46, 0.2, 0.09), is weak: its Kane energy 2|p|²/m is 0.02 eV, as a mean over polarisations. The first transition at that point whose mean Kane energy is 1 eV or more lies 0.70 eV higher.", "The polarisations' onsets lie close together: their spread, from where one reaches 1 per μm to where all do, is 0.06 eV.", "Up to 12 eV, the mean ε₂, smoothed by 0.1 eV, has a peak of 4.7 at 7.4 eV.", "Spin–orbit coupling, which is left out, narrows the least direct gap by 0.06 eV, and may move the onsets by as much.", "The onsets share the error of HSE06's gap. In our tests on crystals other than halides to which it gave 4 to 6 eV, HSE06 missed 14 measured band gaps by 0.4 eV on average, nearly always too narrow, and 28 edges of absorption by as much, either way."]}, "run_times": {"this_property": ["HSE06 single point with band energies (36 atoms, 12 k-points, bands at 9 k-points): 61 s on 16 vCPUs (AMD EPYC).", "r²SCAN single point with independent-particle optics (36 atoms, 32 k-points, 299 bands, k·p interpolation between the k-points): 68 s on 16 vCPUs (AMD EPYC).", "r²SCAN single point with independent-particle optics (36 atoms, 32 k-points, 1 k-point for the optics, 86 empty bands): 21 s on 16 vCPUs (AMD EPYC).", "Together these used 40 vCPU-minutes."]}}